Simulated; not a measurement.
{"formula": "LaYPSe", "space_group": "R3m", "property": "optical response and colour of a metal", "method": {"name": "r²SCAN+rVV10", "program": "dft", "known_error": "In our tests on 21 metals, its reflectance near 633 nm missed the measured one by 4 percentage points in the median, but by 19 to 28 in copper, TiN and AuAl₂, and in an earlier test by 38 in VN."}, "notes": ["The spectrum is that of independent particles, without local fields or spin–orbit coupling. The free electrons' damping isn't calculated, but taken as 0.1 eV. The transitions between bands are smeared by 0.1 eV, and their lifetimes, which would smooth peaks and dips, are left out.", "A reflectance is a flat surface's at normal incidence, and the colour is that of its mirror reflection in daylight. They and ε are means over polarisations. The film is free-standing and has that mean ε, and the sunlight is AM1.5G. The sphere is far smaller than the wavelength, and a value for a range is a mean over photon energy. The dip is the lowest clear local minimum from 390 to 750 nm, and its place is only rough.", "r²SCAN+rVV10 misplaces the f levels of La, so the transitions from or to them are unreliable.", "The lowest plasmon is taken as the first energy at which ε₁ rises through zero with an ε₂ under 2, or under 5 if that zero is sharp. The strongest peak of energy loss can lie far higher."], "values": {"unscreened_plasma_energy_of_free_electrons_eV": 4.31, "least_unscreened_plasma_energy_over_polarisations_eV": 3.9, "polarisation_of_plasmon_and_onset": "across c", "lowest_plasmon_eV": 1.64, "interband_onset_eV": null, "width_of_clear_window_above_plasmon_eV": 0.49, "reflectance_percent": {"450 nm": 29, "550 nm": 20, "633 nm": 11, "650 nm": 9}, "permittivity_at_633_nm": {"ε1": 3.6, "ε2": 1.1}, "dip_in_reflectance": {"wavelength_nm": 710, "reflectance_percent": 5}, "interband_ε2": {"0.5 eV": 4.2, "0.75 eV": 8.5, "1 eV": 4.6, "1.25 eV": 2.0, "1.5 eV": 1.1, "2 eV": 0.83, "3 eV": 5.7, "5 eV": 8.8}, "colour_CIELAB": {"L*": 51, "a*": -9, "b*": -15, "C*": 17}, "sunlight_absorbed_by_an_opaque_piece_percent": 57, "daylight_through_a_10_nm_film_percent": 76, "width_of_hyperbolic_range_eV": 0.0, "absorption_of_a_small_sphere_in_water_um2_per_um3": {"400 to 700 nm": 8.3, "700 to 1350 nm": 25}, "mean_interband_ε2_from_800_to_2500_nm": 4.0}, "structure": {"cell": {"a": 4.13, "c": 20.675}, "sites": [["La", "3a", 0, 0, 0], ["Y", "3a", 0, 0, 0.4879], ["P", "3a", 0, 0, 0.7494], ["Se", "3a", 0, 0, 0.2385]], "relaxed_in": "r²SCAN+rVV10", "starting_structure": "a calculated one from the Alexandria database"}, "ground_state": {"method": "r²SCAN+rVV10", "program": "dft", "energy_above_hull_meV_per_atom": 16, "magnetic_order": "none"}, "notes_on_the_results": {"notes": ["The free electrons' plasma energy is 4.31 eV (4.5 across c and 3.9 along c). The plasmon is given for light polarised across c, where the crystal conducts best. With the transitions between bands, the lowest plasmon lies at 1.64 eV, where that polarisation's ε₁ rises through zero and ε₂, with the free electrons' part, is 0.91. By axis, the lowest plasmons are: 1.64 eV across c and none under 8 eV (a zero at 1.62 eV is too damped) along c.", "Up to 8 eV, the mean ε₂ of the transitions between bands has local peaks of 9.8 at 0.8 eV and 9.1 at 4.8 eV. For light polarised across c, the ε₂ of the transitions between bands is already over 1 at 0.3 eV, the lowest energy that is looked at, so no onset is given. But it falls under 1 higher up. Counting only energies below 5 eV, it stays there longest from 1.20 eV, and that stretch ends at 2.12 eV. It stays under 1 from the plasmon up to 2.12 eV, which is a clear window of 0.49 eV.", "Between 0.5 and 5 eV, a small sphere of it in water absorbs with its most prominent peak at 1.42 eV, where its cross-section for each volume is 92 μm² per μm³ and ε is −3.3 + 1.3i for the polarisation that absorbs most. The sphere's plasmon needs ε₁ near −3.5 and a small ε₂.", "From 7.01 eV to 7.35 eV, ε₁ is negative for one polarisation and positive for another. But to count as hyperbolic it has to be larger in size than ε₂ in both, and no such range is 0.05 eV wide. Within that stretch it comes nearest at 7.22 eV, where ε is −0.90 + 7.1i across c and 0.98 + 7.6i along c."]}, "run_times": {"this_property": ["r²SCAN+rVV10 single point with independent-particle optics (4 atoms, 784 k-points, 68 bands, k·p interpolation between the k-points): 42 s on 4 vCPUs (AMD EPYC)."]}}